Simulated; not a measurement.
{"formula": "Ta3Nb2W4", "space_group": "C2/m", "property": "optical response and colour of a metal", "method": {"name": "r²SCAN", "program": "dft", "known_error": "In our tests on 21 metals, its reflectance near 633 nm missed the measured one by 4 percentage points in the median, but by 19 to 28 in copper, TiN and AuAl₂, and in an earlier test by 38 in VN."}, "notes": ["The spectrum is that of independent particles, without local fields or spin–orbit coupling. The free electrons' damping isn't calculated, but taken as 0.1 eV. The transitions between bands are smeared by 0.1 eV, and their lifetimes, which would smooth peaks and dips, are left out.", "A reflectance is a flat surface's at normal incidence, and the colour is that of its mirror reflection in daylight. They and ε are means over polarisations. The film is free-standing and has that mean ε, and the sunlight is AM1.5G. The sphere is far smaller than the wavelength, and a value for a range is a mean over photon energy.", "The lowest plasmon is taken as the first energy at which ε₁ rises through zero with an ε₂ under 2, or under 5 if that zero is sharp. The strongest peak of energy loss can lie far higher. Over 8 eV ε₁ often grazes zero, so the plasmon can be many eV wide, and another zero could have counted. Its energy hasn't been tested against measurement."], "values": {"unscreened_plasma_energy_of_free_electrons_eV": 6.51, "least_unscreened_plasma_energy_over_polarisations_eV": 5.76, "polarisation_of_plasmon_and_onset": "in the direction in which the crystal conducts best", "lowest_plasmon_eV": 23.66, "interband_onset_eV": null, "reflectance_percent": {"450 nm": 52, "550 nm": 55, "633 nm": 57, "650 nm": 57}, "permittivity_at_633_nm": {"ε1": -1.7, "ε2": 22}, "interband_ε2": {"0.5 eV": 88, "0.75 eV": 44, "1 eV": 31, "1.25 eV": 23, "1.5 eV": 20, "2 eV": 21, "3 eV": 19, "5 eV": 21}, "plasmonic_quality_−ε1/ε2_at_633_nm": 0.08, "colour_CIELAB": {"L*": 79, "a*": 1, "b*": 3, "C*": 3}, "sunlight_absorbed_by_an_opaque_piece_percent": 35, "daylight_through_a_10_nm_film_percent": 21, "width_of_hyperbolic_range_eV": 0.0, "absorption_of_a_small_sphere_in_water_um2_per_um3": {"400 to 700 nm": 12, "700 to 1350 nm": 4.8}, "mean_interband_ε2_from_800_to_2500_nm": 36}, "structure": {"cell": {"a": 13.709, "b": 3.218, "c": 7.278, "beta": 108.41}, "sites": [["Ta", "2a", 0, 0, 0], ["Ta", "4i", 0.109, 0, 0.662], ["Nb", "4i", 0.3307, 0, 0.9947], ["W", "4i", 0.2203, 0, 0.3399], ["W", "4i", 0.4416, 0, 0.665]], "relaxed_in": "r²SCAN", "starting_structure": "a calculated one from the Alexandria database"}, "ground_state": {"method": "r²SCAN", "program": "dft", "energy_above_hull_meV_per_atom": 20, "magnetic_order": "none"}, "notes_on_the_results": {"notes": ["The free electrons' plasma energy is 6.51 eV (7.3 along b, 6.4 at 4° from c and 5.8 nearly perpendicular to the bc plane). The plasmon is given for light polarised in the direction in which the crystal conducts best. That polarisation's ε₁ first rises through zero at 2.37 eV, but with an ε₂ of 19 that is too damped to count as a plasmon. The lowest zero that is sharp, or has little loss, is the plasmon at 23.66 eV.", "Up to 8 eV, the mean ε₂ of the transitions between bands has a local peak of 22 at 5.2 eV. For light polarised in the direction in which the crystal conducts best, the ε₂ of the transitions between bands is already over 1 at 0.3 eV, the lowest energy that is looked at, so no onset is given. A clear window, in which it stays under 1 just above the plasmon, is looked for only where the plasmon lies under 5 eV.", "The absorption of a small sphere of it in water has no strong, clear peak between 0.5 and 5 eV. The sphere's plasmon needs ε₁ near −3.5 and a small ε₂.", "From 2.12 eV to 2.42 eV, ε₁ is negative for one polarisation and positive for another, and that is the widest of several such stretches. But to count as hyperbolic it has to be larger in size than ε₂ in both, and no such range is 0.05 eV wide. Within that stretch it comes nearest at 2.31 eV, where ε is −0.45 + 20i along b and 0.45 + 21i at 6° from c."]}, "run_times": {"this_property": ["r²SCAN single point with independent-particle optics (9 atoms, 450 k-points, 154 bands, k·p interpolation between the k-points): 68 s on 16 vCPUs (AMD EPYC)."]}}